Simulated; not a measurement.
{"formula": "MgCuZn3", "space_group": "Cmcm", "property": "plasma frequency and Fermi velocity", "method": {"name": "r²SCAN", "program": "The DFT code and BoltzTraP2 26.3.1", "known_error": "In our tests on 28 metals, its plasma frequencies missed the measured ones by 13% in the median and were mostly too high, most of all in the magnets Fe and FeSn, at 1.7 and 2.6 times the measured."}, "notes": ["BoltzTraP2 interpolated the bands from 1530 irreducible k-points. The sums over the Fermi surface are at 300 K, without spin–orbit coupling. The plasma frequency is Drude's, unscreened. All electrons are taken to have one mean free path λ, which isn't calculated. Correlations that make electrons heavier are left out."], "structure": {"cell": {"a": 5.134, "b": 12.204, "c": 4.901}, "sites": [["Mg", "4c", 0, 0.4212, 0.25], ["Cu", "4a", 0, 0, 0], ["Zn", "4c", 0, 0.8227, 0.25], ["Zn", "8g", 0.2484, 0.6473, 0.25]], "relaxed_in": "r²SCAN", "starting_structure": "a calculated one from the Alexandria database"}, "values": {"plasma_frequency_eV": 6.25, "rms_fermi_velocity_1e5_m_per_s": 9.14, "resistivity_times_mean_free_path_1e-16_ohm_m2": 12.4, "lowest_plasma_frequency_eV": 5.03, "highest_plasma_frequency_eV": 7.19, "resistivity_times_mean_free_path_along_best_axis_1e-16_ohm_m2": 10.2, "resistivity_times_mean_free_path_along_worst_axis_1e-16_ohm_m2": 16.8}, "ground_state": {"method": "r²SCAN", "program": "dft", "energy_above_hull_meV_per_atom": 86, "magnetic_order": "none"}, "notes_on_the_results": {"notes": ["The plasma frequency is 7.19 eV along b, 6.33 along c and 5.03 along a, with a root mean square of 6.25. On their own k-mesh, these sums have 0.27 states per eV and atom at the Fermi level.", "The resistivity times λ is 10.2 × 10⁻¹⁶ Ω m² along b, 12.0 along c and 16.8 along a, with a harmonic mean of 12.4."]}, "run_times": {"this_property": ["r²SCAN single point with band energies (10 atoms, 288 k-points, bands at 92 k-points): 19 s on 4 vCPUs (AMD EPYC).", "r²SCAN single point with band energies, 6 runs (10 atoms, 288 k-points): from 13 s (bands at 240 k-points) to 21 s (bands at 1,530 k-points) on 16 vCPUs (AMD EPYC), summing to 98 s.", "BoltzTraP2, band interpolation and Boltzmann transport, 4 runs (10 atoms, 6 bands): from 14 s (92 irreducible k-points) to 20 s (1,530 irreducible k-points) on 4 vCPUs (AMD EPYC), summing to 69 s.", "Together these used 32 vCPU-minutes."]}}